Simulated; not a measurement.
{"formula": "Cs2LiErBr6", "space_group": "R-3m", "property": "relaxed structure and formation energy", "method": {"name": "r²SCAN+rVV10", "program": "our DFT code"}, "notes": ["A learned potential took the relaxation's first steps, and DFT finished it. No distortion of lower symmetry was looked for, except any that an order of spins or orbitals brings, so the crystal may be unstable against one.", "The hull is built from a list of measured and predicted phases of these elements, in the same method. Most of those were relaxed by a learned potential and then loosely by DFT, which in a few left the potential's cell as it was.", "A label such as Cs1 counts that element's sites, in the structure's order.", "Er is calculated as trivalent, with its 4f electrons held in the core, so their moment and levels are left out. Its PAW file is pslibrary's, regenerated with an added f projector that was set by agreement with VASP.", "Holding 4f in the core leaves false steps in formation energy from one lanthanide to the next. The energy above the hull mostly cancels these steps. A frozen 4f shell overstates the lanthanides' contraction. In our r²SCAN tests against measured cells, insulators' volumes were typically 2% too large with Pr or Nd and 1 to 2% too small with Dy to Tm, against 0.5% too large with Y, La or Lu.", "The gap in r²SCAN+rVV10 is usually too narrow, but the 4f levels that are left out, above all Pr's and Tb's, can really lie inside a wide gap, and make the real one narrower still."], "values": {"formation_energy_eV_per_atom": -2.095, "energy_above_hull_meV_per_atom": 0, "band_gap_eV": 4.74, "gap_is_direct": true, "least_direct_gap_eV": 4.74, "density_g_per_cm3": 4.65, "volume_Å3_per_atom": 32.85, "magnetic_order_without_4f_moments": "none", "dimensions_of_bonding": 3, "is_polar": false, "nearest_neighbours_Å": {"Li–Br": 2.69, "Er–Br": 2.73, "Cs–Br": 3.84}, "neighbours": {"Cs1 and Cs2": "12 Br at 3.84 to 3.94 Å", "Li1": "6 Br at 2.69 Å [LiBr₆ octahedron]", "Li2": "6 Br at 2.73 Å [LiBr₆ octahedron]", "Er": "6 Br (3 at 2.73 and 3 at 2.76 Å) [ErBr₆ octahedron]", "Br1 and Br2": "1 Li at 2.69 to 2.73 Å, 1 Er at 2.73 to 2.76 Å and 4 Cs at 3.84 to 3.94 Å"}, "shortest_distances_of_other_pairs_Å": {"Li–Er": 3.3}, "lowest_mixture_of_other_formulas": [{"formula": "Cs3Er2Br9", "space_group": "R-3c", "share_of_atoms": 0.467, "formation_energy_eV_per_atom": -2.173, "structure_is_from": "the Materials Project"}, {"formula": "Cs3ErBr6", "space_group": "C2/c", "share_of_atoms": 0.333, "formation_energy_eV_per_atom": -2.152, "structure_is_by_analogy": true}, {"formula": "LiBr", "space_group": "Fm-3m", "share_of_atoms": 0.2, "formation_energy_eV_per_atom": -1.736, "structure_is_from": "the Materials Project"}], "energy_above_that_mixture_meV_per_atom": -17}, "structure": {"cell": {"a": 7.689, "c": 38.495}, "sites": [["Cs", "6c", 0, 0, 0.1259], ["Cs", "6c", 0, 0, 0.2911], ["Li", "3a", 0, 0, 0], ["Li", "3b", 0, 0, 0.5], ["Er", "6c", 0, 0, 0.4142], ["Br", "18h", 0.1645, 0.8355, 0.4577], ["Br", "18h", 0.1643, 0.8357, 0.0407]], "relaxed_in": "r²SCAN+rVV10", "before_relaxation": {"source": "a calculated one from the Alexandria database", "space_group": "R-3m", "cell": {"a": 7.917, "c": 39.474}, "sites": [["Cs", "6c", 0, 0, 0.1254], ["Cs", "6c", 0, 0, 0.2907], ["Li", "3a", 0, 0, 0], ["Li", "3b", 0, 0, 0.5], ["Er", "6c", 0, 0, 0.4137], ["Br", "18h", 0.1602, 0.8398, 0.4569], ["Br", "18h", 0.1661, 0.8339, 0.0408]]}}, "notes_on_the_results": {"notes": ["Through its 6 Br, Li1 shares corners with 6 Er. Through its 6 Br, Li2 shares faces with 2 Er. Through its 6 Br, Er shares a face with 1 Li, and corners with 3 Li. That count leaves out Cs.", "The formation energy is relative to bcc Cs, bcc Li, hcp Er (taken without spin, though weak 5d moments would lower that metal by about 20 meV per atom in r²SCAN with 4f frozen) and solid Br₂.", "Another structure of this formula, one built by analogy with a form of Cs₂LiYBr₆, in space group Fm-3m, lies 2 meV per atom below the crystal, which counts as a tie, and has nearly the same volume.", "No moments survive from a start with parallel spins.", "The band gap is direct, at Γ."], "on_the_method": {"known_error": "On compounds with a large volume per atom in our tests, it missed measured formation enthalpies by 0.06 eV per atom and volumes by 1.7% on average. Its competing phases and elements may have used any of our builds. Put on one zero, their energies agreed within 0.13 meV per atom in nine of ten, but about one magnetic run in fifty ended in another state."}}, "run_times": {"relaxation_and_ground_state": ["The learned potential PET-OMat, first guess at the structure, which DFT may not use (20 atoms): 11 s on 4 vCPUs (AMD EPYC).", "Our DFT code, r²SCAN+rVV10 single point (20 atoms, 16 k-points, spin-polarised): 30 s on 4 vCPUs (Intel Xeon).", "Our DFT code, r²SCAN+rVV10 single point (20 atoms, 64 k-points): 8 s on 16 vCPUs (Intel Xeon).", "Our DFT code, r²SCAN+rVV10 relaxation (20 atoms, 16 k-points, 6 steps): 12 s on 16 vCPUs (Intel Xeon).", "Our DFT code, r²SCAN+rVV10 single point with band energies (20 atoms, 25 k-points, bands at 26 k-points): 12 s on 16 vCPUs (Intel Xeon).", "Our DFT code, r²SCAN+rVV10 single point with band energies (20 atoms, 25 k-points, bands at 3 k-points): 19 s on 4 vCPUs (Intel Xeon).", "Together these used 13 vCPU-minutes."]}}